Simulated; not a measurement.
{"formula": "Er3AlC", "space_group": "Pm-3m", "property": "Seebeck coefficient against doping and temperature", "of": {"carriers": "holes"}, "method": {"name": "Boltzmann equation at a constant relaxation time, on r²SCAN's bands with spin–orbit coupling", "program": "VASP 6.6.1 and BoltzTraP2 26.3.1", "known_error": "In our tests on six undoped semimetals at 300 K, it had the wrong sign in four, and missed the measured coefficients by 9 to 177 μV/K. In later tests with our DFT code on ScAs and WSi₂, whose bands overlap by over 1 eV, it had the right signs, and missed their small coefficients by up to 7 μV/K. Our only test on a doped crystal whose bands overlap by over 0.1 eV in r²SCAN was Cu₃SbSe₄, which is really a semiconductor, and there it missed measured coefficients by up to 340 μV/K."}, "notes": ["The bands are VASP's, with its own PAW files, since our DFT code can't give spin–orbit coupling with the PAW files that we made to hold 4f in the core. So their gap without the coupling can differ from the ground state's.", "BoltzTraP2 interpolated the bands from 162 k-points that symmetry leaves distinct, and misses further points near the edges by about 1 meV.", "Each mass is that of one parabolic band with as many holes and the same conductivity or Seebeck coefficient. Those are of the holes alone, and count the undoped crystal's own among them.", "While one sign of carrier conducts, the coefficient depends on how the relaxation time changes with energy, and not on its length. The second set of values has scattering in proportion to the density of states, which in doped crystals missed measurements by more, nearly always falling short, and sometimes had the wrong sign. Among undoped semimetals it had the measured sign in CoSi, NbP, NbAs, TaAs and ScAs, but on r²SCAN's bands not in Fe₂VAl.", "Doping only moves the Fermi level in the static crystal's bands, which is crude at 10²¹ per cm³. Phonon drag and polarons are left out, and whether the crystal can be so doped or so heated isn't calculated.", "The remaining notes are on the crystal's structure and ground state.", "Er is calculated as trivalent, with its 4f electrons held in the core, so their moment and levels are left out. Its PAW file is pslibrary's, regenerated with an added f projector that was set by agreement with VASP."], "caution": "Some of these results are doubtful; see the notes after them.", "structure": {"cell": {"a": 4.808}, "sites": [["Er", "3c", 0, 0.5, 0.5], ["Al", "1a", 0, 0, 0], ["C", "1b", 0.5, 0.5, 0.5]], "relaxed_in": "r²SCAN", "starting_structure": "a calculated one from the Materials Project"}, "values": {"net_doping_per_cm3": [1e+18, 1e+19, 1e+20, 1e+21], "seebeck_coefficient_microvolt_per_K": {"300 K": [-34, -32, -15, 49], "600 K": [-32, -31, -15, 78], "900 K": [-28, -27, -15, 77]}, "seebeck_coefficient_with_scattering_by_density_of_states_microvolt_per_K": {"300 K": [3, 4, 5, -8], "600 K": [-16, -15, -13, -20], "900 K": [-34, -34, -32, -29]}, "conductivity_over_relaxation_time_1e18_per_ohm_m_s": {"300 K": [16, 16, 15, 31], "600 K": [20, 20, 19, 29], "900 K": [26, 26, 25, 30]}, "undoped_seebeck_coefficient_microvolt_per_K": {"300 K": -34, "600 K": -33, "900 K": -29}, "undoped_seebeck_coefficient_with_scattering_by_density_of_states_microvolt_per_K": {"300 K": 3, "600 K": -16, "900 K": -34}, "undoped_conductivity_over_relaxation_time_1e18_per_ohm_m_s": {"300 K": 16, "600 K": 20, "900 K": 26}, "undoped_carriers_of_each_sign_per_cm3": {"300 K": 1.1e+20, "600 K": 1.9e+20, "900 K": 3.2e+20}, "fermi_level_below_the_valence_band_top_eV": {"300 K": [0.08, 0.08, 0.11, 0.28], "600 K": [0.09, 0.09, 0.11, 0.25], "900 K": [0.08, 0.08, 0.1, 0.22]}, "conductivity_mass_in_electron_masses": {"300 K": [0.59, 0.59, 0.61, 0.91], "600 K": [0.71, 0.71, 0.73, 1.0], "900 K": [0.93, 0.93, 0.95, 1.2]}, "seebeck_mass_in_electron_masses": {"300 K": [0.91, 0.91, 0.9, 1.7], "600 K": [1.1, 1.1, 1.1, 1.7], "900 K": [1.4, 1.4, 1.5, 1.9]}, "highest_power_factor_over_relaxation_time_1e10_W_per_m_K2_s": {"300 K": 7.5, "600 K": 18, "900 K": 18}, "doping_at_that_power_factor_per_cm3": {"300 K": 1e+21, "600 K": 1e+21, "900 K": 1e+21}, "seebeck_coefficient_at_that_power_factor_microvolt_per_K": {"300 K": 49, "600 K": 78, "900 K": 77}, "overlap_of_these_bands_eV": 0.19}, "ground_state": {"method": "r²SCAN", "program": "our DFT code", "energy_above_hull_meV_per_atom": 0, "magnetic_order_without_4f_moments": "none"}, "notes_on_the_results": {"notes": ["The undoped crystal's own electrons and holes change the coefficient by 10 μV/K or more up to 10²⁰ per cm³ at 300 K, up to 10²¹ at 600 K and up to 10²¹ at 900 K, and the second set's often at heavier doping and lower temperature too. Those values, of which some even have their sign reversed, hang on the overlap, and on giving electrons and holes the same relaxation time. r²SCAN can close a real gap. In our DFT code and without spin–orbit coupling, HSE06 gives these bands no gap.", "The bands have an overlap of 0.19 eV, against an overlap of 0.23 eV without spin–orbit coupling. A narrow gap or an overlap can change much with the method, and these results with it. The 4f electrons of Er are held in the core. That leaves out their moments, which would scatter the carriers, and their levels, which may lie in the gap and trap them.", "Within 0.3 eV of their top, the valence bands have maxima at Γ (one valley) and at Γ (one valley, 0.24 eV lower).", "If the real crystal has a gap, even HSE06 may leave it too narrow or closed, since the structure was relaxed without one, which can move the bonds that set it.", "The undoped values hang on the overlap, and the coefficient above all on the assumption that electrons and holes have the same relaxation time. At 300 K the two sets disagree even in its sign, so the bands alone don't settle it.", "The highest power factor is sought among the dopings of 10¹⁷ to 10²¹ per cm³ that give the coefficient the carriers' own sign, and leave the Fermi level within 0.5 eV of the overlap. At 300, 600 and 900 K it is still rising at one of those limits. At 300, 600 and 900 K its coefficient is under 100 μV/K in size, so the carriers' own conduction of heat would leave a poor thermoelectric.", "The remaining notes are on the crystal's structure and ground state.", "Learned potentials relaxed some other structures of this formula and put them higher, and DFT didn't calculate them, so one may still be lower."]}, "run_times": {"this_property": ["VASP, r²SCAN single point, 2 runs (5 atoms): 29 s (54 k-points, light settings) and 49 s (500 k-points) on 4 vCPUs (Intel Xeon).", "VASP, r²SCAN single point with band energies (5 atoms, 500 k-points, bands at 230 k-points): 4.0 min on 4 vCPUs (AMD EPYC).", "VASP, r²SCAN+SOC single point with band energies, 4 runs (5 atoms, 500 k-points): from 4.0 min (bands at 28 k-points) to 7.2 min (bands at 44 k-points) on 16 vCPUs, summing to 22 min.", "BoltzTraP2, band interpolation and Boltzmann transport (5 atoms, 8 bands, 162 irreducible k-points): 10 s on 4 vCPUs (Intel Xeon).", "BoltzTraP2, band interpolation and search for valleys (5 atoms, 8 bands, 162 irreducible k-points): 12 s on 4 vCPUs (Intel Xeon).", "Together these used 6.2 vCPU-hours."]}}